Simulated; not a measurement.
{"material": "amorphous Al₅₅Y₄₀Zr₅ oxide", "nominal_atomic_percent": {"Al": 21.78, "O": 60.4, "Y": 15.84, "Zr": 1.98}, "how_its_cells_were_made": "The learned potential PET-MAD-S 1.6 cooled 6 melts of about 101 atoms (starting temperature 3400 to 3900 K) at 74 to 85 K/ps, with its pressure corrected to DFT's, to 45% of their starting temperature, and then to 300 K in a few ps. VASP, in r²SCAN+rVV10 without spin, then relaxed each glass's atoms and volume at 0 K. Springs kept the hot anions from pairing. So fast a quench leaves more disorder than a real glass has, and the composition may really crystallise or unmix.", "cell": "Number 2 of 6. One cell's values scatter about the glass's.", "atoms_in_the_cell": {"Al": 22, "O": 61, "Y": 16, "Zr": 2}, "structure": {"method": "A learned potential's quench, last relaxed in r²SCAN+rVV10 by our DFT code.", "cubic_cell_side_angstrom": 10.821, "positions_angstrom": {"Al": [[4.16, 2.53, 9.62], [6.15, 8.27, 5.72], [8.45, 2.4, 1.72], [0.02, 4.22, 2.59], [8.85, 8.88, 0.06], [2.93, 8.31, 2.77], [10.6, 3.07, 5.62], [0.84, 5.88, 9.88], [6.17, 10.56, 7.78], [1.78, 1.88, 1.95], [9.2, 0.55, 6.91], [0.99, 10.26, 4.11], [9.35, 8.38, 5.98], [3.44, 10.51, 8.9], [3.01, 8.02, 10.81], [3.75, 10.73, 0.85], [6.79, 0.36, 0.29], [9.99, 1.26, 3.76], [3.26, 9.01, 5.6], [2.58, 4.38, 7.65], [7.4, 7.65, 8.36], [0.6, 5.89, 5.51]], "O": [[10.4, 3.05, 3.87], [4.94, 9.39, 5.17], [4.14, 9.03, 9.65], [2.71, 8.63, 7.2], [9.95, 9.77, 6.94], [9.45, 1.6, 5.49], [2.94, 2.66, 8.37], [9.16, 0.84, 2.28], [10.18, 9.62, 10.05], [4.94, 1.69, 4.95], [7.67, 7.89, 10.05], [2.97, 7.73, 4.4], [4.25, 9.1, 1.99], [6.59, 6.07, 8.28], [6.98, 7.88, 2.91], [8.75, 7.34, 7.3], [2.39, 7.22, 1.54], [1.03, 1.47, 0.39], [10.64, 7.46, 5.2], [7.07, 0.21, 3.8], [6.94, 5.81, 1.0], [7.49, 3.17, 2.99], [3.82, 0.89, 10.15], [2.39, 10.49, 5.13], [3.8, 3.88, 6.26], [7.61, 9.77, 0.99], [2.3, 9.68, 0.32], [1.72, 3.56, 2.23], [4.49, 0.2, 7.57], [1.76, 0.05, 8.47], [6.07, 4.52, 5.01], [10.02, 10.13, 4.23], [10.04, 6.32, 9.45], [5.43, 0.3, 1.29], [6.71, 0.13, 9.39], [4.58, 5.57, 2.81], [4.16, 3.68, 0.11], [9.77, 3.46, 1.28], [6.3, 8.77, 7.52], [7.41, 0.65, 6.91], [1.91, 7.29, 9.56], [4.41, 6.74, 10.72], [10.23, 4.71, 6.12], [5.16, 6.78, 6.09], [1.35, 9.13, 2.86], [1.16, 5.44, 3.86], [4.06, 5.19, 8.39], [0.6, 5.6, 0.83], [9.45, 5.6, 2.73], [7.52, 3.59, 6.97], [1.24, 4.44, 8.96], [7.56, 1.91, 0.3], [3.17, 0.89, 2.2], [9.71, 1.61, 8.23], [9.68, 8.51, 1.61], [5.61, 3.07, 8.73], [1.19, 2.56, 6.47], [0.82, 0.92, 3.16], [2.01, 5.74, 6.54], [8.1, 4.26, 9.67], [7.81, 8.62, 5.16]], "Y": [[9.08, 5.38, 0.45], [4.91, 0.14, 3.49], [8.96, 5.19, 7.85], [3.66, 5.58, 4.76], [7.01, 2.31, 5.0], [5.8, 4.94, 10.17], [0.89, 2.07, 9.06], [6.02, 7.94, 1.01], [0.23, 7.11, 2.69], [0.37, 10.34, 1.07], [0.72, 9.01, 8.38], [6.96, 5.37, 3.16], [7.67, 2.24, 8.89], [3.23, 1.65, 6.31], [3.05, 5.07, 1.37], [4.1, 7.31, 8.2]], "Zr": [[8.18, 9.57, 3.16], [5.67, 4.58, 6.99]]}}, "density": {"method": "The volume that VASP's r²SCAN+rVV10 gave after the learned potential's quench.", "known_error": "It was 4% from the measured density (root mean square) in 45 oxide glasses and dense films.", "g_per_cm3": 4.16}, "thermal_conductivity": {"method": "Calculated by the harmonic theory of Allen and Feldman, in r²SCAN+rVV10 without spin, by our plane-wave PAW DFT code. That relaxed the cell's atoms again at its volume, to 0.003 eV/Å, and found its force constants by perturbation theory, at 500 eV and Γ. They were interpolated to 4×4×4 wavevectors, with the long-ranged forces of the Born charges. A mode's diffusivity sums its couplings to the others by the heat flux, and we gave that sum's delta function a Gaussian's standard deviation of 1.3 meV, which is four spacings of the lower half of the modes. The modes have Bose–Einstein statistics, and the structure is frozen at every temperature. Anharmonicity, the long free paths of sound waves, any electrons' heat and a film's interfaces are left out.", "known_error": "It usually reads low, and it failed its check on films. For about 55 bulk oxide glasses at room temperature, it gave a median 0.8 of the measured value, and 0.65 to 1.1 for eight in ten. About a quarter of those were measured as diffusivities, which we multiplied by our own heat capacities. For 19 oxide and nitride films the median was 0.8 too, but that range was 0.5 to 1.6, and it predicted the changes between one laboratory's films no better than assuming none. In–Zn and In–Ga–Zn oxides read 0.45 to 0.75, and no oxide of Hf or Zr could be checked. Other temperatures are nearly unchecked, and the cold values can be much lower still, as Si₃N₄'s was at 100 K.", "at_300_k_w_per_m_k": 1.02, "along_x_y_and_z_at_300_k_w_per_m_k": [0.968, 1.06, 1.04], "by_temperature_w_per_m_k": {"100 K": 0.466, "150 K": 0.68, "200 K": 0.834, "250 K": 0.944, "300 K": 1.02, "400 K": 1.12, "500 K": 1.18, "600 K": 1.21}}, "dielectric_response": {"method": "Perturbation theory in r²SCAN+rVV10 by our DFT code, on a shifted 2×2×2 mesh, with the ions' part from the harmonic modes at Γ. One soft mode can dominate that part in a cell.", "known_error": "These weren't themselves checked against measurements. In 356 oxide cells both constants were a median 2% above those of a method in VASP, whose static constant erred by about 25% against measured oxides. That one was 1.6 to 1.8 times too high for five of nine films with much La or Zr, and only 0.4 to 0.6 of the four highest measured constants, those of Nb₂O₅, SrTa₂O₆, LaLuO₃ and a bismuth borate.", "electronic_dielectric_constant": 3.36, "static_dielectric_constant": 13.3, "mean_born_charges_e": {"Al": 2.74, "O": -2.1, "Y": 3.66, "Zr": 4.5}}, "run_times": ["r²SCAN+rVV10 relaxation, perturbation theory with a field and Allen–Feldman sums in our DFT code (101 atoms): 420 s on 16 vCPUs (AMD EPYC)."]}